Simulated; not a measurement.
{"formula": "TiAu2Zn", "space_group": "Fm-3m", "property": "surface energy and work function", "of": {"face": "(1 0 0)", "termination": "half a plane of Au, with TiZn at 1.59 Å beneath it as cut"}, "method": {"name": "r²SCAN on a slab", "program": "dft"}, "notes": ["The cut leaves half of one plane on each side, and a face that ends in a whole plane can have very different values.", "The cut breaks 19.7 Au–Au (3.19 Å), 19.7 Au–Zn (2.76 Å), 19.7 Ti–Au (2.76 Å) and 9.8 Ti–Zn (3.19 Å) bonds per nm², for the two new faces together.", "The slab is bare and stoichiometric. A learned potential (PET-OMat) chose its cut and starting positions, from which r²SCAN relaxed it.", "The values leave out spin–orbit coupling."], "caution": "Some of these results are doubtful; see the notes after them.", "structure": {"cell": {"a": 6.376}, "sites": [["Ti", "4a", 0, 0, 0], ["Au", "8c", 0.25, 0.25, 0.25], ["Zn", "4b", 0.5, 0.5, 0.5]], "relaxed_in": "r²SCAN", "starting_structure": "a calculated one from the Materials Project", "slab": {"atoms": 40, "thickness_A": 15.9, "surface_cell": {"a": 4.51, "b": 9.02, "gamma": 90.0}}}, "values": {"surface_energy_J_per_m2": null, "work_function_eV": null}, "ground_state": {"method": "r²SCAN", "program": "dft", "energy_above_hull_meV_per_atom": 18, "magnetic_order": "none"}, "notes_on_the_results": {"notes": ["More than 3.5 Å below the face, neighbouring atoms move 0.5 Å against each other as the slab relaxes, so it may no longer be a piece of this crystal. So its figures are unreliable, and none is given as a value."], "on_the_method": {"known_error": "None applies, since it gives no value."}}, "run_times": {"this_property": ["The learned potential PET-OMat, first guess at the structure, which DFT may not use (4 atoms): 8 s on 4 vCPUs (Intel Xeon).", "The learned potential PET-OMat, screening and relaxations of candidate slabs, 3 runs (at most 112 atoms): from 26 s (1 face) to 86 s (8 faces) on 16 vCPUs, summing to 2.4 min.", "r²SCAN relaxation in a fixed cell, 5 runs (cell with vacuum): from 13 s (16 atoms, 64 k-points, 5 steps) to 46 s (40 atoms, 32 k-points, 6 steps) on 16 vCPUs (AMD EPYC), summing to 2.1 min.", "r²SCAN single point, 4 runs (cell with vacuum): from 19 s (20 atoms, 144 k-points) to 54 s (40 atoms, 72 k-points) on 16 vCPUs (AMD EPYC), summing to 2.1 min.", "r²SCAN single point, 6 runs: from 47 s (4 atoms, 3,024 k-points) to 2.2 min (8 atoms, 1,512 k-points) on 4 vCPUs (Intel Xeon), summing to 8.3 min.", "Together these used 2.3 vCPU-hours.", "These runs were for 5 cuts of its faces together."]}}